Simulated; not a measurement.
{"formula": "Sr2NiH5", "space_group": "I4mm", "property": "magnetic ground state among collinear orders", "method": {"name": "r²SCAN", "program": "dft", "known_error": "On insulators without a U in our tests, it told rightly whether a magnet has a net moment or is an antiferromagnet in 124 of 135, missed measured ordered moments by 0.4 μB on average, and gave an order to 9 of 22 that really have none. Its competing phases and elements may have used any of our builds. Put on one zero, their energies agreed within 0.13 meV per atom in nine of ten, but about one magnetic run in fifty ended in another state."}, "notes": ["The moments are spins alone, and a site's is that within a sphere whose radius is about 0.4 of its atom's shortest bond."], "caution": "Some of these results are doubtful; see the notes after them.", "values": {"magnetic_order": "antiferromagnetic", "kind_of_order_is_decided_in_this_method": true, "net_moment_μB_per_formula_unit": 0.0, "site_moments_μB": {"Ni": [0.68, -0.68]}, "list_of_orders": [{"order": "the ground state's order (spins opposed in half of the Ni–Ni pairs at 5.25 Å, all at 5.29 Å and none at 7.37 Å)", "energy_meV_per_magnetic_atom": -54}, {"order": "spins opposed in half of the Ni–Ni pairs at 5.25 Å, all at 5.29 Å and all at 7.37 Å", "energy_meV_per_magnetic_atom": -52}, {"order": "spins opposed in half of the Ni–Ni pairs at 5.25 Å, half at 5.29 Å and all at 7.37 Å", "energy_meV_per_magnetic_atom": -19.1}, {"order": "parallel spins", "energy_meV_per_magnetic_atom": 0}, {"order": "spins opposed in all of the Ni–Ni pairs at 5.25 Å, none at 5.29 Å and none at 7.37 Å", "energy_meV_per_magnetic_atom": 14.0}]}, "structure": {"cell": {"a": 5.283, "c": 7.389}, "sites": [["Sr", "4b", 0, 0.5, 0], ["Ni", "2a", 0, 0, 0.2359], ["H", "2a", 0, 0, 0.0153], ["H", "8c", 0.2172, 0.2172, 0.2591]], "relaxed_in": "r²SCAN", "starting_structure": "a calculated one, made by putting other elements into a structure from the Materials Project or the Crystallography Open Database and relaxing it with the learned potential PET-OMat"}, "ground_state": {"method": "r²SCAN", "program": "dft", "energy_above_hull_meV_per_atom": 18}, "notes_on_the_results": {"notes": ["By their coarse meshes of k-points, the list's energies can be several meV off.", "Spins are opposed in half of the Ni–Ni pairs at 5.25 Å and in all at 5.28 Å. The spins form alternating (110) layers, 3.7 Å apart.", "This is the lowest state found from six collinear starts. The list's distances and energies, per Ni, are from rougher runs with fewer k-points, on the structure relaxed from parallel spins. With the two compared states relaxed and with the full k-points, this state lies 54 meV per Ni below parallel spins. The list leaves out the state without moments, which lies at +106.", "Calculated moments can open a gap as narrow as this crystal's in one that is really a metal, as r²SCAN's do in TaSe₂, though a real gap may also be wider."]}}